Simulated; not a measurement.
{"material": "amorphous SiO₂/largely crystalline HfO₂ with an oxide layer of 75% Ti and 25% Dy", "family": "dipole layers between amorphous silica and largely crystalline hafnia", "design": {"dopant": "Dy", "codopant": "Ti", "share": 75}, "added_cations_1e14_per_cm2": {"Dy": 1.81, "Ti": 5.44}, "method": "Learned potentials made this structure. NEP89 quenched the two films, and PET-MAD relaxed them, and then, with every mass set to 25 u, melted the middle of the stack at 5000 K, held it at 3200 K for 4.5 ps, cooled it to 1400 K in 9 ps and then to 100 K, and relaxed it. r²SCAN in our DFT code at 500 eV (PAW, Γ point, dipole correction) then relaxed it for up to 12 steps, towards 0.12 eV/Å. Atoms tagged 0 stayed where the potentials put them, and those tagged 2 moved as one body. The undoped stacks' and crystalline oxides' values were calculated beforehand in our DFT code, with the same PAW files. A threshold shift is the vacuum step of a blank, which is the same stack with a layer of HfO₂, less this stack's. The learned potential is poor for open 4f shells, so it melted Y in place of Dy, and only the DFT relaxation tells the two apart. There Dy is trivalent, with its 4f electrons held in the core, so their levels are left out of the gap.", "check_against_measurements": "This method missed its check: for six elements, differences between mean shifts were 0.32 V off, where 0.25 was allowed and predicting no change gives 0.44. That supports a large change's direction, and not its size. The other quantities are unchecked. Measured with Dy alone, in other stacks: about −0.25 V from a 1 nm cap, of which an unknown share reached the interface (Van Elshocht et al., Journal of Vacuum Science and Technology B 27, 209, 2009). Measured with Ti alone, in other stacks: about +0.25 V for 1 nm of its oxide (Maeng et al., Applied Physics Letters 96, 082905, 2010).", "limits": "There is no silicon channel, gate metal or fixed charge, and the layer was put at the interface by hand. The potentials have no explicit long-range electrostatics. PET-MAD's energies favour large dipoles more than r²SCAN's do, so it probably exaggerates differences between layers. The slab's free faces can set its gap. The melt's height is fixed by an assumed volume for each oxide, which the added thickness mostly repeats.", "note": "This is one small glass. Its step scatters from glass to glass by 0.6 to 1.2 V, depending on the layer, so only the mean of many is a prediction. A state's shares are as our DFT code divides it among the atoms, and another division would give other shares.", "caution": "Some of these results are doubtful; see the notes after them.", "zero_of_the_shifts": "The blank only adds HfO₂ to HfO₂, which should shift nothing, yet its vacuum step lies 0.26 ± 0.05 V from that of the stack with no layer, for an unknown cause. So the zero of these shifts is unsure by about that much, and those from the blank were mostly more negative than the measured ones. This layer's mean shift is negative from the blank and positive from the stack with no layer, so the calculation doesn't show which way it moves a threshold.", "threshold_shift_of_all_cells_V": {"mean": -0.011, "standard_error": 0.064, "cells": 127, "mean_from_the_stack_with_no_layer": 0.257}, "r2SCAN": {"vacuum_step_hafnia_less_silica_eV": -1.188, "slab_gap_eV": 3.554, "highest_filled_state_shares": {"Si": 0.0, "O": 0.96, "Hf": 0.02, "Ti": 0.02, "Dy": 0.0}, "lowest_empty_state_shares": {"Si": 0.01, "O": 0.2, "Hf": 0.02, "Ti": 0.77, "Dy": 0.01}, "threshold_shift_V": 0.226, "largest_force_left_eV_per_angstrom": 0.05, "dopants": {"Dy": {"effective_coordination_number": 4.46, "oxygen_bond_angstrom": 2.247, "share_of_its_oxygens_on_Si": 0.33, "share_of_its_oxygens_on_Hf": 0.44}, "Ti": {"effective_coordination_number": 3.95, "oxygen_bond_angstrom": 1.836, "share_of_its_oxygens_on_Si": 0.33, "share_of_its_oxygens_on_Hf": 0.52}}, "Si_O_Si_bridges": 42, "oxygens_on_one_Si": 12, "O_O_bonds": 0}, "structure_from_the_learned_potentials": {"cell_angstrom": [10.5, 10.5, 29.0], "elements": "Si O Si O O Si Si O Si O O O O Si O Si O O O O Si O Si O O Si Si Si O O O O Si O O Si O O O Si O O O Si O Si O O O O O O O Si Si O O O O O O O Si Si Si O Si O O Si O O Hf Hf Hf Hf Hf O O O Hf Hf O Hf Hf O O O O O O Hf O O O O O O Hf Hf O Hf O O O O O O Hf O O O Hf O Hf O Hf Hf O O O O O Hf O Hf O O O O O Hf Hf O Hf Hf O O O O O O O O O Ti O Ti O O O Ti O O Ti O Ti O O O O O Ti Dy O Dy O", "tags": "11110010100100000000010111100001010100101010001010110011000111111111001122212222211122112112121211111212111212122212112122121212122112212111212211111111111111111111111", "positions_angstrom": [[7.116, 4.782, 9.073], [5.4, 2.076, 11.846], [1.506, 1.802, 11.142], [1.483, 1.017, 16.372], [0.617, 8.298, 5.735], [5.634, 7.336, 8.416], [4.902, 3.135, 10.727], [6.863, 6.361, 8.866], [10.058, 8.478, 11.741], [8.092, 10.269, 7.812], [0.619, 5.64, 5.871], [4.986, 7.935, 9.752], [3.835, 1.949, 5.245], [0.667, 4.243, 6.701], [4.625, 6.351, 7.59], [8.202, 0.136, 6.217], [4.425, 3.103, 7.487], [7.179, 9.641, 5.405], [0.771, 4.534, 8.3], [8.822, 2.155, 8.446], [4.677, 1.736, 8.325], [5.979, 3.943, 9.851], [8.435, 2.931, 7.079], [2.688, 9.162, 9.567], [9.364, 9.846, 12.243], [2.441, 4.554, 11.14], [4.353, 0.846, 12.169], [1.352, 7.004, 6.331], [7.817, 1.752, 6.094], [5.42, 7.312, 5.244], [9.778, 3.491, 6.379], [0.215, 8.762, 10.293], [3.579, 0.453, 5.888], [2.938, 4.442, 16.308], [2.006, 3.444, 6.268], [3.896, 8.781, 10.609], [9.753, 10.49, 5.737], [1.272, 7.04, 7.965], [3.408, 8.021, 11.918], [5.799, 8.831, 5.81], [2.779, 1.307, 12.019], [2.869, 7.014, 5.783], [4.474, 0.51, 13.755], [7.788, 0.97, 8.86], [6.238, 1.427, 8.649], [0.658, 9.84, 6.233], [8.312, 4.813, 10.162], [2.009, 0.063, 5.678], [0.246, 2.082, 12.132], [0.725, 9.852, 7.842], [7.942, 0.434, 10.356], [8.14, 1.743, 12.607], [3.978, 0.544, 7.466], [3.627, 3.347, 6.091], [9.21, 5.714, 11.152], [1.09, 0.723, 10.026], [5.976, 8.555, 7.403], [4.214, 4.76, 5.492], [7.401, 4.099, 7.602], [3.476, 5.436, 14.11], [0.458, 7.924, 12.988], [4.04, 2.14, 9.743], [4.275, 4.841, 15.418], [1.12, 5.887, 9.106], [8.039, 0.251, 11.959], [3.986, 4.228, 11.461], [1.19, 9.733, 9.399], [9.232, 4.85, 12.55], [4.566, 9.791, 5.327], [4.319, 6.324, 5.987], [1.592, 4.86, 12.471], [2.459, 5.707, 9.987], [6.891, 4.41, 22.224], [9.479, 2.657, 23.323], [4.228, 9.659, 23.316], [2.671, 4.648, 18.325], [9.481, 9.657, 23.32], [8.332, 0.91, 23.748], [5.482, 6.158, 21.74], [2.761, 6.159, 21.936], [1.645, 4.41, 22.227], [5.669, 6.132, 19.483], [4.073, 9.34, 18.213], [0.254, 2.709, 19.571], [9.478, 6.156, 23.322], [5.522, 4.413, 23.699], [1.542, 4.499, 20.098], [6.663, 0.882, 15.352], [0.272, 7.912, 23.689], [2.006, 10.037, 14.246], [7.63, 8.253, 15.282], [1.645, 7.91, 22.219], [9.092, 0.372, 16.389], [8.331, 4.41, 23.751], [6.612, 2.262, 17.777], [0.272, 4.405, 23.697], [1.088, 6.045, 18.019], [9.107, 9.436, 18.586], [4.492, 7.696, 16.937], [0.224, 9.728, 19.692], [9.737, 2.416, 17.702], [6.894, 7.905, 22.221], [1.393, 9.492, 18.02], [2.758, 2.662, 21.939], [4.685, 8.638, 15.119], [0.906, 7.859, 20.089], [4.0, 1.166, 16.452], [0.234, 2.652, 21.741], [2.718, 0.689, 18.128], [8.012, 6.156, 21.929], [6.308, 7.966, 20.164], [5.479, 2.668, 21.74], [6.895, 0.91, 22.221], [2.758, 9.66, 21.928], [8.267, 0.845, 18.251], [5.521, 0.911, 23.688], [6.306, 9.628, 14.533], [5.556, 9.806, 19.487], [8.332, 7.903, 23.748], [6.683, 4.456, 20.105], [8.007, 2.662, 21.934], [3.082, 7.914, 23.746], [6.332, 7.153, 17.819], [4.229, 2.661, 23.326], [2.5, 7.604, 16.21], [1.642, 0.91, 22.222], [9.543, 1.046, 19.81], [3.081, 0.908, 23.747], [4.493, 4.087, 18.903], [0.23, 9.661, 21.735], [5.522, 7.91, 23.692], [8.094, 8.147, 17.384], [5.688, 2.686, 19.605], [3.081, 4.413, 23.756], [4.23, 6.16, 23.325], [10.334, 5.98, 19.669], [5.481, 9.656, 21.733], [9.509, 4.201, 19.72], [6.861, 9.912, 12.672], [6.843, 0.901, 20.038], [0.237, 6.155, 21.742], [1.762, 3.24, 10.466], [0.272, 0.905, 23.695], [8.004, 9.657, 21.939], [9.737, 2.769, 14.71], [5.621, 2.011, 16.193], [1.985, 2.697, 18.345], [9.437, 2.935, 12.976], [5.104, 6.022, 16.026], [10.044, 7.823, 16.303], [8.901, 6.817, 18.629], [1.851, 4.488, 14.274], [4.608, 10.172, 11.089], [6.79, 9.82, 17.864], [10.259, 1.661, 16.141], [3.869, 6.492, 18.612], [2.748, 0.994, 14.807], [4.348, 1.126, 19.351], [2.098, 2.655, 14.337], [0.534, 5.52, 14.883], [10.498, 6.057, 10.249], [8.879, 7.254, 11.716], [1.08, 7.764, 17.261], [9.535, 6.902, 14.316], [5.215, 3.517, 15.249], [2.68, 8.005, 13.87], [1.587, 0.771, 19.993]]}, "structure_after_r2SCAN": {"cell_angstrom": [10.5, 10.5, 29.0], "elements": "Si O Si O O Si Si O Si O O O O Si O Si O O O O Si O Si O O Si Si Si O O O O Si O O Si O O O Si O O O Si O Si O O O O O O O Si Si O O O O O O O Si Si Si O Si O O Si O O Hf Hf Hf Hf Hf O O O Hf Hf O Hf Hf O O O O O O Hf O O O O O O Hf Hf O Hf O O O O O O Hf O O O Hf O Hf O Hf Hf O O O O O Hf O Hf O O O O O Hf Hf O Hf Hf O O O O O O O O O Ti O Ti O O O Ti O O Ti O Ti O O O O O Ti Dy O Dy O", "tags": "11110010100100000000010111100001010100101010001010110011000111111111001122212222211122112112121211111212111212122212112122121212122112212111212211111111111111111111111", "positions_angstrom": [[7.177, 4.798, 9.072], [5.461, 2.075, 11.829], [1.57, 1.83, 11.134], [1.582, 1.126, 16.3], [0.617, 8.298, 5.735], [5.634, 7.336, 8.416], [4.975, 3.148, 10.724], [6.863, 6.361, 8.866], [10.116, 8.522, 11.74], [8.092, 10.269, 7.812], [0.619, 5.64, 5.871], [5.006, 7.937, 9.753], [3.835, 1.949, 5.245], [0.667, 4.243, 6.701], [4.625, 6.351, 7.59], [8.202, 0.136, 6.217], [4.425, 3.103, 7.487], [7.179, 9.641, 5.405], [0.771, 4.534, 8.3], [8.822, 2.155, 8.446], [4.677, 1.736, 8.325], [6.098, 3.93, 9.891], [8.435, 2.931, 7.079], [2.732, 9.188, 9.514], [9.416, 9.883, 12.251], [2.54, 4.6, 11.119], [4.412, 0.851, 12.134], [1.352, 7.004, 6.331], [7.817, 1.752, 6.094], [5.42, 7.312, 5.244], [9.778, 3.491, 6.379], [0.274, 8.82, 10.301], [3.579, 0.453, 5.888], [3.015, 4.516, 16.232], [2.006, 3.444, 6.268], [3.917, 8.807, 10.577], [9.753, 10.49, 5.737], [1.272, 7.04, 7.965], [3.402, 8.075, 11.886], [5.799, 8.831, 5.81], [2.836, 1.311, 12.014], [2.869, 7.014, 5.783], [4.548, 0.517, 13.717], [7.788, 0.97, 8.86], [6.238, 1.427, 8.649], [0.658, 9.84, 6.233], [8.433, 4.874, 10.087], [2.009, 0.063, 5.678], [0.312, 2.074, 12.129], [0.725, 9.852, 7.842], [7.979, 0.43, 10.344], [8.187, 1.769, 12.578], [3.978, 0.544, 7.466], [3.627, 3.347, 6.091], [9.302, 5.749, 11.126], [1.174, 0.775, 9.984], [5.976, 8.555, 7.403], [4.214, 4.76, 5.492], [7.401, 4.099, 7.602], [3.566, 5.56, 14.076], [0.512, 7.977, 12.992], [4.076, 2.175, 9.747], [4.361, 4.923, 15.365], [1.184, 5.878, 9.093], [8.089, 0.274, 11.944], [4.078, 4.256, 11.458], [1.236, 9.773, 9.383], [9.31, 4.875, 12.511], [4.566, 9.791, 5.327], [4.319, 6.324, 5.987], [1.707, 4.989, 12.435], [2.565, 5.692, 9.907], [6.994, 4.54, 22.144], [9.582, 2.787, 23.242], [4.331, 9.79, 23.235], [2.763, 4.763, 18.256], [9.584, 9.787, 23.24], [8.435, 1.041, 23.668], [5.585, 6.288, 21.659], [2.863, 6.289, 21.855], [1.748, 4.54, 22.146], [5.766, 6.254, 19.419], [4.17, 9.444, 18.144], [0.357, 2.828, 19.482], [9.581, 6.286, 23.242], [5.625, 4.543, 23.619], [1.648, 4.62, 20.021], [6.737, 0.958, 15.28], [0.375, 8.042, 23.608], [2.085, 10.082, 14.237], [7.711, 8.343, 15.233], [1.748, 8.04, 22.138], [9.18, 0.434, 16.333], [8.433, 4.54, 23.67], [6.71, 2.374, 17.692], [0.374, 4.536, 23.616], [1.171, 6.146, 17.949], [9.178, 9.557, 18.559], [4.569, 7.782, 16.885], [0.32, 9.854, 19.617], [9.833, 2.501, 17.61], [6.997, 8.035, 22.14], [1.478, 9.619, 17.942], [2.861, 2.792, 21.858], [4.758, 8.662, 15.053], [1.008, 7.984, 19.993], [4.091, 1.261, 16.371], [0.336, 2.782, 21.66], [2.814, 0.802, 18.056], [8.115, 6.286, 21.848], [6.417, 8.093, 20.089], [5.582, 2.798, 21.659], [6.998, 1.04, 22.14], [2.86, 9.791, 21.847], [8.362, 0.967, 18.191], [5.624, 1.042, 23.607], [6.358, 9.692, 14.489], [5.653, 9.928, 19.407], [8.435, 8.033, 23.668], [6.783, 4.577, 20.024], [8.11, 2.792, 21.854], [3.184, 8.044, 23.665], [6.418, 7.29, 17.76], [4.331, 2.792, 23.245], [2.58, 7.668, 16.179], [1.745, 1.04, 22.141], [9.649, 1.174, 19.738], [3.184, 1.038, 23.666], [4.588, 4.197, 18.818], [0.333, 9.791, 21.655], [5.625, 8.04, 23.611], [8.186, 8.28, 17.326], [5.787, 2.812, 19.519], [3.184, 4.543, 23.676], [4.333, 6.29, 23.244], [10.426, 6.101, 19.594], [5.584, 9.786, 21.652], [9.62, 4.319, 19.617], [6.902, 9.926, 12.627], [6.948, 1.026, 19.956], [0.34, 6.285, 21.661], [1.828, 3.282, 10.494], [0.375, 1.035, 23.614], [8.107, 9.787, 21.858], [9.805, 2.846, 14.65], [5.712, 2.105, 16.114], [2.086, 2.81, 18.266], [9.49, 2.963, 12.921], [5.194, 6.065, 16.039], [10.132, 7.918, 16.239], [9.001, 6.946, 18.561], [1.936, 4.58, 14.238], [4.652, 10.19, 11.041], [6.879, 9.946, 17.785], [10.344, 1.722, 16.063], [3.956, 6.602, 18.574], [2.823, 1.067, 14.738], [4.455, 1.245, 19.264], [2.184, 2.74, 14.253], [0.615, 5.612, 14.839], [10.627, 6.088, 10.287], [8.956, 7.287, 11.693], [1.158, 7.872, 17.217], [9.572, 6.962, 14.299], [5.291, 3.599, 15.143], [2.709, 8.02, 13.85], [1.693, 0.892, 19.919]]}, "notes_on_the_results": {"known_limit": "Where our DFT code holds a lanthanide's 4f shell in the core, it uses pslibrary's PAW files with an added f projector. That projector was set by agreement with VASP, so a repeat in VASP isn't wholly independent. "}, "run_times": ["melt and quench of 2 cells with the learned potential PET-MAD, 64 runs (167 atoms): 2,048 to 5,146 s each on 4 vCPUs (AMD EPYC, Intel Xeon).", "r²SCAN relaxation in our DFT code, 127 runs (167 atoms): 100 to 1,174 s each on 16 vCPUs (AMD EPYC, Intel Xeon).", "HSE06 single point in our DFT code, 4 runs (167 atoms): 507 to 1,115 s each on 16 vCPUs (AMD EPYC, Intel Xeon)."]}